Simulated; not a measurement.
{"formula": "Co2Pt", "space_group": "C2/m", "property": "surface energy and work function", "of": {"face": "(1 1 -2)", "termination": "Co2Pt, with Co2Pt at 2.13 Å beneath it as cut"}, "method": {"name": "r²SCAN on a slab", "program": "dft", "known_error": "In our r²SCAN tests on four faces of Fe and Ni, work functions were 0.25 to 1.0 eV too low, and Fe's mean surface energy matched measurement; other magnets' are untested."}, "notes": ["The slab was started in the crystal's magnetic order, and no other was tried at the face.", "The surface stress is rough: in our test on one face of a metal, it went from 0.8 to 1.9 N/m with the mesh and the thickness.", "The moments are sizes, for each element's outermost atoms, however deep those lie. Each is within a sphere whose radius is about 0.4 of its atom's shortest bond, so a change in that bond at the face changes the value by that alone.", "The cut breaks 28.2 Co–Pt (2.55 to 2.67 Å), 19.7 Co–Co (2.59 to 2.65 Å) and 2.8 Pt–Pt (2.72 Å) bonds per nm², for the two new faces together.", "The slab is bare and stoichiometric. A learned potential (PET-OMat) chose its cut and starting positions, from which r²SCAN relaxed it. A reconstruction may have been missed, and no other thickness was tried.", "The values leave out spin–orbit coupling.", "The remaining notes are on the crystal's structure and ground state.", "r²SCAN puts the magnetic metals Cr, Fe and Co too low in energy beside many of their compounds, so one that has been made can seem unstable, most of all where that element is among its competing phases.", "r²SCAN can give a metal moments that are too large, or that the real one lacks, and can choose the wrong order."], "values": {"surface_energy_J_per_m2": 1.88, "work_function_eV": 5.04, "tensile_surface_stress_averaged_over_directions_N_per_m": 2.6, "outer_atoms_move_out_from_slab_middle_A": {"Pt": 0.04, "Co": -0.11}, "moment_within_spheres_of_topmost_atoms_μB": {"Pt": 0.35, "Co": 2.14}, "their_moment_within_spheres_in_the_crystal_μB": {"Pt": 0.38, "Co": 2.12}}, "structure": {"cell": {"a": 8.197, "b": 3.702, "c": 5.22, "beta": 107.31}, "sites": [["Co", "2a", 0, 0, 0], ["Co", "2c", 0, 0, 0.5], ["Co", "4i", 0.3314, 0, 0.1619], ["Pt", "4i", 0.3398, 0, 0.6778]], "relaxed_in": "r²SCAN", "starting_structure": "a calculated one from the Alexandria database", "slab": {"atoms": 30, "thickness_A": 10.7, "surface_cell": {"a": 4.5, "b": 7.88, "gamma": 89.8}}}, "ground_state": {"method": "r²SCAN", "program": "dft", "energy_above_hull_meV_per_atom": 47, "magnetic_order": "ferromagnetic"}, "notes_on_the_results": {"notes": ["The remaining notes are on the crystal's structure and ground state.", "Another structure of this formula, one from Alexandria in space group Pnma, lies 6 meV per atom below the crystal."]}, "run_times": {"this_property": ["The learned potential PET-OMat, first guess at the structure, which DFT may not use (6 atoms): 10 s on 4 vCPUs (AMD EPYC).", "The learned potential PET-OMat, screening and relaxations of candidate slabs, 3 runs (at most 96 atoms): from 23 s (1 face) to 3.1 min (15 faces) on 16 vCPUs, summing to 4.1 min.", "r²SCAN relaxation in a fixed cell, 5 runs (spin-polarised, cell with vacuum): from 32 s (18 atoms, 70 k-points, 5 steps) to 6.3 min (36 atoms, 35 k-points, 5 steps) on 16 vCPUs, summing to 18 min.", "r²SCAN single point, 10 runs (spin-polarised): from 69 s (6 atoms, 3,150 k-points) to 9.0 min (36 atoms, 104 k-points, cell with vacuum) on 16 vCPUs (Intel Xeon), summing to 32 min.", "Together these used 15 vCPU-hours.", "These runs were for 5 cuts of its faces together."]}}